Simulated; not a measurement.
{"formula": "W3Pt2N", "space_group": "P4_132", "property": "optical response and colour of a metal", "method": {"name": "r²SCAN", "program": "dft", "known_error": "In our tests on 21 metals, its reflectance near 633 nm missed the measured one by 4 percentage points in the median, but by 19 to 28 in copper, TiN and AuAl₂, and in an earlier test by 38 in VN."}, "notes": ["The spectrum is that of independent particles, without local fields or spin–orbit coupling. The free electrons' damping isn't calculated, but taken as 0.1 eV. The transitions between bands are smeared by 0.1 eV, and their lifetimes, which would smooth peaks and dips, are left out.", "A reflectance is a flat surface's at normal incidence, and the colour is that of its mirror reflection in daylight. They and ε are means over polarisations. The film is free-standing and has that mean ε, and the sunlight is AM1.5G. The sphere is far smaller than the wavelength, and a value for a range is a mean over photon energy.", "The lowest plasmon is taken as the first energy at which ε₁ rises through zero with an ε₂ under 2, or under 5 if that zero is sharp."], "values": {"unscreened_plasma_energy_of_free_electrons_eV": 1.48, "lowest_plasmon_eV": null, "interband_onset_eV": null, "reflectance_percent": {"450 nm": 58, "550 nm": 58, "633 nm": 61, "650 nm": 62}, "permittivity_at_633_nm": {"ε1": 2.3, "ε2": 35}, "interband_ε2": {"0.5 eV": 113, "0.75 eV": 71, "1 eV": 45, "1.25 eV": 47, "1.5 eV": 37, "2 eV": 33, "3 eV": 24, "5 eV": 11}, "colour_CIELAB": {"L*": 81, "a*": 1, "b*": 1, "C*": 2}, "sunlight_absorbed_by_an_opaque_piece_percent": 38, "daylight_through_a_10_nm_film_percent": 14, "absorption_of_a_small_sphere_in_water_um2_per_um3": {"400 to 700 nm": 8.9, "700 to 1350 nm": 3.0}, "mean_interband_ε2_from_800_to_2500_nm": 58}, "structure": {"cell": {"a": 6.863}, "sites": [["W", "12d", 0.125, 0.1984, 0.4484], ["Pt", "8c", 0.0549, 0.0549, 0.0549], ["N", "4a", 0.375, 0.375, 0.375]], "relaxed_in": "r²SCAN", "starting_structure": "a calculated one from the Alexandria database"}, "ground_state": {"method": "r²SCAN", "program": "dft", "energy_above_hull_meV_per_atom": 50, "magnetic_order": "none"}, "notes_on_the_results": {"notes": ["The mean ε₁ first rises through zero at 15.02 eV, but with an ε₂ of 2.5 that is too damped to count as a plasmon. With such a loss a zero counts only if its width is under a fifth of its energy, and this one's width is 13.58 eV. The mean ε has no plasmon up to 24 eV.", "The mean ε₂ of the transitions between bands is already over 1 at 0.3 eV, the lowest energy that is looked at, so no onset is given.", "The absorption of a small sphere of it in water has no strong, clear peak between 0.5 and 5 eV, but rises to 46 μm² per μm³ by 5 eV. The sphere's plasmon needs ε₁ near −3.5 and a small ε₂."]}, "run_times": {"this_property": ["r²SCAN single point with independent-particle optics (24 atoms, 256 k-points, 369 bands, k·p interpolation between the k-points): 4.4 min on 4 vCPUs (Intel Xeon)."]}}